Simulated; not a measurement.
{"formula": "Nb3Ru4Ga", "space_group": "R-3m", "property": "magnetic ground state among collinear orders", "method": {"name": "r²SCAN", "program": "dft", "known_error": "On metals with no moment on V to Ni or in an f shell in our tests, it told rightly whether a magnet has a net moment or is an antiferromagnet in 4 of 7, gave moments to 7 of 18 that have no magnetic order, and made weak magnets' moments several times too large. Its competing phases and elements may have used any of our builds. Put on one zero, their energies agreed within 0.13 meV per atom in nine of ten, but about one magnetic run in fifty ended in another state."}, "notes": ["The moments are spins alone, and a site's is that within a sphere whose radius is about 0.4 of its atom's shortest bond.", "A label such as Ru1 counts that element's sites, in the structure's order.", "The polarisation is averaged over about 0.1 eV."], "caution": "Some of these results are doubtful; see the notes after them.", "structure": {"cell": {"a": 4.384, "c": 21.855}, "sites": [["Nb", "3a", 0, 0, 0], ["Nb", "6c", 0, 0, 0.248], ["Ru", "6c", 0, 0, 0.1259], ["Ru", "6c", 0, 0, 0.378], ["Ga", "3b", 0, 0, 0.5]], "relaxed_in": "r²SCAN", "starting_structure": "a calculated one from the Alexandria database"}, "values": {"magnetic_order": "ferromagnetic", "kind_of_order_is_decided_in_this_method": false, "net_moment_μB_per_formula_unit": 0.4, "magnetisation_T": 0.039, "site_moments_μB": {"Ru1": 0.04, "Ru2": 0.16}, "spin_polarisation_at_fermi_level_percent": 52, "list_of_orders": [{"order": "parallel spins", "energy_meV_per_magnetic_atom": 0}, {"order": "no moments", "energy_meV_per_magnetic_atom": 1.5}]}, "ground_state": {"method": "r²SCAN", "program": "dft", "energy_above_hull_meV_per_atom": 55}, "notes_on_the_results": {"notes": ["By their coarse meshes of k-points, the list's energies can be several meV off.", "The magnetic order is undecided, since the lowest states are too close to rank with confidence. One of them has no moments, and the values are for another. DFT often gives a metal weak moments that the real one lacks, so this one's may not be real.", "This is the lowest state found from ten collinear starts. The list's distances and energies, per magnetic atom, are from rougher runs with fewer k-points, on the structure relaxed from parallel spins. With the full k-points, and relaxed only where that promised a gain, the best other state lies 1.5 meV per magnetic atom higher. The atoms that count as magnetic here are half of the Ru."]}}